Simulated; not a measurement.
{"formula": "InGaO3", "space_group": "P6_3/mmc", "property": "surface energy and band edges", "of": {"face": "(0 0 0 1)", "termination": "half a plane of GaO, with O at 1.96 Å beneath it as cut"}, "method": {"name": "r²SCAN on a slab, with HSE06 for the band edges that are marked so", "program": "dft", "known_error": "In our tests on ten faces, ionisation energies were on average 0.4 eV off in HSE06 and 0.8 in r²SCAN, and up to 1.1 and 1.7 too low (MgO), and seven faces' affinities 0.3 and 0.4 eV off on average, and up to 0.9 and 1.2; the surface energy is untested."}, "notes": ["The band edges are the crystal's own, and leave out the face's states in the gap.", "The cut leaves half of one plane on each side, and a face that ends in a whole plane can have very different values.", "The cut breaks 20.9 Ga–O (1.92 to 1.96 Å) bonds per nm², for the two new faces together.", "The slab is bare and stoichiometric. A learned potential (PET-OMat) chose its cut and starting positions, from which r²SCAN relaxed it, with its middle held. A reconstruction may have been missed.", "The remaining notes are on the crystal's structure and ground state.", "The gap of an oxide of Zn, Cd, In or tetravalent Sn in r²SCAN is often half the real one."], "structure": {"cell": {"a": 3.321, "c": 12.046}, "sites": [["In", "2a", 0, 0, 0], ["Ga", "2c", "1/3", "2/3", 0.25], ["O", "2b", 0, 0, 0.25], ["O", "4f", "1/3", "2/3", 0.0875]], "relaxed_in": "r²SCAN", "starting_structure": "a measured one from the Crystallography Open Database", "slab": {"atoms": 40, "thickness_A": 24.1, "surface_cell": {"a": 3.32, "b": 5.75, "gamma": 90.0}}}, "values": {"surface_energy_J_per_m2": 1.65, "ionisation_energy_eV": 7.21, "electron_affinity_eV": 4.99, "ionisation_energy_hse06_eV": 8.0, "electron_affinity_hse06_eV": 4.72, "gap_at_face_eV": 2.04, "filled_surface_states_above_valence_top_eV": 0.18, "tensile_surface_stress_averaged_over_directions_N_per_m": 3.0, "outer_atoms_move_out_from_slab_middle_A": {"O": 0.56, "Ga": -0.13}}, "ground_state": {"method": "r²SCAN", "program": "dft", "energy_above_hull_meV_per_atom": 0, "magnetic_order": "none"}, "run_times": {"this_property": ["The learned potential PET-OMat, screening and relaxations of candidate slabs, 3 runs (at most 128 atoms): from 33 s (1 face) to 5.1 min (13 faces) on 16 vCPUs (AMD EPYC), summing to 10 min.", "r²SCAN relaxation in a fixed cell, 5 runs (cell with vacuum): from 47 s (40 atoms, 10 k-points, 5 steps) to 9.3 min (120 atoms, 6 k-points, 7 steps) on 16 vCPUs (AMD EPYC), summing to 23 min.", "r²SCAN relaxation in a fixed cell (20 atoms, 15 k-points, cell with vacuum, 8 steps): 68 s on 4 vCPUs (AMD EPYC).", "r²SCAN single point, 7 runs: from 8 s (10 atoms, 126 k-points) to 41 s (40 atoms, 14 k-points, cell with vacuum) on 4 vCPUs (AMD EPYC), summing to 2.0 min.", "r²SCAN single point, 5 runs (cell with vacuum): from 29 s (80 atoms, 2 k-points) to 4.1 min (120 atoms, 8 k-points) on 16 vCPUs, summing to 8.5 min.", "r²SCAN single point with band energies, 3 runs (cell with vacuum): from 65 s (60 atoms, 14 k-points, bands at 23 k-points) to 8.7 min (120 atoms, 8 k-points, bands at 17 k-points) on 16 vCPUs, summing to 12 min.", "r²SCAN single point with band energies (10 atoms, 98 k-points, bands at 1 k-point): 3 s on 4 vCPUs (AMD EPYC).", "HSE06 single point with band energies (10 atoms, 98 k-points, bands at 2 k-points): 71 s on 16 vCPUs (AMD EPYC).", "HSE06 single point, 3 runs (cell with vacuum): from 86 s (20 atoms, 12 k-points) to 34 min (80 atoms, 2 k-points) on 16 vCPUs (AMD EPYC), summing to 39 min.", "Together these used 25 vCPU-hours.", "These runs were for 3 cuts of its faces together."]}}